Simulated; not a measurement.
{"property": "core-level binding energies and their shifts (XPS)", "surface": "Mo(110), with half a layer of O in threefold hollows (2×1)", "species": "CO (carbon monoxide), adsorbed whole. Its C is bonded to 2 Mo of the surface.", "structure_from": "r²SCAN+rVV10 in our DFT code relaxed it, after a search with a learned potential. It's the lowest structure found in which the adsorbate stays whole, and its reactions, which may lead lower, weren't searched for. In that functional it lies at -1.37 eV from the clean slab and the free adsorbate.", "series": ["Core levels after adsorption of light diatomic gases on Mo(110), with half a layer of O in threefold hollows (2×1), changing the molecule", "Core levels after adsorption of CO on metals with adsorbed O, changing the metal, with its usual cover of O", "Core levels after adsorption of CO on the metals, nitrides and oxides that meet in selective deposition, changing the surface"], "slab": "The slab was cut from the bulk crystal, with 4 atomic layers. The lowest 2 are held at the bulk's places. Here its cell has 64 Mo, 9 O and C in all, on 1.12 nm², which makes 0.89 of the added species per nm². The pattern of O is borrowed from W(110).", "definition": "A binding energy is the energy that takes one electron out of that atom's core shell, with the other electrons relaxed and the nuclei held, as in the main line of an X-ray photoelectron spectrum (XPS). It counts from the Fermi level. For a shift from a gas, the clean face's work function is added. A shift is this line less the other, so that a positive one is a higher binding energy. Its initial-state part is the change in the depth of the shell's Kohn–Sham level without a hole, and its final-state part is the rest, which is negative where the hole is better screened. Satellites, multiplets and vibrations are left out.", "method": "Plane-wave PAW DFT in VASP 6.6.1, in r²SCAN, RPBE and PBEsol, all on that one structure, with a cutoff of 450 eV, real-space projectors, Gaussian smearing of 0.15 eV, a Γ-centred 3×3 mesh, and the Coulomb kernel cut off across the vacuum. The PAW files are Mo_sv, O and C. Each energy is the difference of two self-consistent total energies, with and without the hole (ΔSCF). The hole is spherical and has no spin, and the rest of the core is frozen. The runs have no spin. The electron goes to the Fermi level. Our own classical correction, for a charge and its mirror image with the calculated dipole, takes out the repulsion of the hole's periodic images. Charges are Bader's, from critic2, and count the hole's own. They're only a rough guide to a shift, since a hole makes its atom's basin swell, and the border between two atoms of one element moves easily. So a species' gain of Bader electrons overstates what the hole draws from the slab, most of all where its atom is bonded to the surface. A bond here is a distance within about 0.4 Å of the sum of two covalent radii.", "scale": "The calculation gives only differences, so each functional is made to match one measured line of each element, which no shift depends on: C 1s at 290.84 eV in CH4 gas (as given by Wang and Chong, 2025); O 1s at 539.9 eV in H2O gas (as given by Ozaki et al., 2016); Mo 3d5/2 at 227.9 eV from the Fermi level in molybdenum (as given by the X-Ray Data Booklet).", "known_errors": "Our lab check was on faces of metals, clean and with atoms or small molecules. r²SCAN missed 19 measured shifts of the substrate's own top atoms by 0.07 eV on average, or 20% of their mean size (RPBE by 0.06 eV and PBEsol by 0.06 eV), and by 0.1 at most, and had the right sign in 15 of the 15 of 0.2 eV or more. It missed 34 binding energies by 0.20 eV on average, or 0.05% (RPBE by 0.26 eV and PBEsol by 0.27 eV), and by 0.7 at most. In a change of those from one species or surface to another it missed by 0.29 eV, or 23% of the changes' mean size. That met our own marks. On the molecules by which we chose the PAW files, r²SCAN's shifts differed on average from those of all-electron PySCF, whose whole core relaxes, by 0.05 eV for C (1%; 10 molecules; 0.03 eV in the final-state part alone), 0.03 eV for O (2%; 8 molecules; 0.05 eV in the final-state part alone) and 0.17 eV for Mo (3%; 4 molecules; 0.04 eV in the final-state part alone). In tests on Al, Cu or Ru, a line moved by 0.02 eV on average and 0.07 at most with the holes twice as far apart, at the same coverage (6 holes, in PBEsol); by 0.01 eV on average and 0.02 at most with a finer k-mesh (6 holes, in PBEsol); by 0.04 eV on average and 0.14 at most with a cutoff of 600 eV and exact projectors (6 holes, in r²SCAN). At the top of a tall species the holes' distance moved one by 0.11 eV. No thicker slab of a metal was tested. No shift of a surface species from a free molecule was checked against measurements, and such a one also has the error of the face's vacuum level. The lines are for this coverage, and include the field of the species in the other cells. In three PBEsol tests outside metals, a quarter of the coverage moved a line by 0.14 to 0.37 eV, or 14 to 27% of the species' change to the vacuum level. A line also depends on its structure: bonds 0.02 Å shorter moved one molecule's Hf 4f by 0.22 eV.", "substrate": {"about": "Its own lines are of a hole in a supercell of 64 atoms of the bulk crystal, at the slab's calculated lattice. The scales' crystals have lattices of their own, so even a pure metal's line can differ a little from the one that sets its scale.", "binding_energy_eV": {"Mo 3d5/2": {"r²SCAN": 227.9, "RPBE": 227.9, "PBEsol": 227.9}}, "clean_face's_work_function_eV": {"r²SCAN": 5.09, "RPBE": 4.9, "PBEsol": 5.16}, "work_function_with_the_species_in_r²SCAN_eV": 5.35}, "lines": [{"line": "C 1s", "atom": "C1", "which_is": "C in CO, bonded to O, and to 2 Mo of the surface", "atoms_like_it_with_itself": 1, "bond_lengths_ang": {"O": [1.16], "surface Mo": [2.01, 2.54]}, "height_over_the_clean_face's_outermost_heavy_atom_ang": 0.7, "binding_energy_eV": {"r²SCAN": 285.23, "RPBE": 285.13, "PBEsol": 285.34}, "shifts": [{"from": "free CO's C bonded to O", "eV": {"r²SCAN": -6.02, "RPBE": -6.09, "PBEsol": -5.89}, "initial-state_part_in_r²SCAN_eV": 0.42, "final-state_part_in_r²SCAN_eV": -6.44}], "in_r²SCAN": {"bader_charge_without_and_with_the_hole_e": [0.68, 0.01], "species'_gain_of_bader_electrons_with_the_hole": 1.11, "correction_for_the_hole's_images_already_included_eV": 0.0}}, {"line": "O 1s", "atom": "O2", "which_is": "O in CO, bonded to C", "atoms_like_it_with_itself": 1, "bond_lengths_ang": {"C": [1.16]}, "height_over_the_clean_face's_outermost_heavy_atom_ang": 1.7, "binding_energy_eV": {"r²SCAN": 531.36, "RPBE": 531.34, "PBEsol": 531.42}, "shifts": [{"from": "free CO's O bonded to C", "eV": {"r²SCAN": -6.2, "RPBE": -6.31, "PBEsol": -6.16}, "initial-state_part_in_r²SCAN_eV": -0.6, "final-state_part_in_r²SCAN_eV": -5.6}], "in_r²SCAN": {"bader_charge_without_and_with_the_hole_e": [-1.1, -0.73], "species'_gain_of_bader_electrons_with_the_hole": 0.97, "correction_for_the_hole's_images_already_included_eV": -0.01}}, {"line": "Mo 3d5/2", "atom": "Mo3", "which_is": "surface Mo bonded to O and 10 Mo, and to C of the species", "atoms_like_it_with_itself": 1, "bond_lengths_ang": {"O": [2.1], "Mo": "2.66 to 3.29", "species C": [2.01]}, "height_over_the_clean_face's_outermost_heavy_atom_ang": -1.0, "binding_energy_eV": {"r²SCAN": 228.04, "RPBE": 228.01, "PBEsol": 228.0}, "shifts": [{"from": "the substrate's own line", "eV": {"r²SCAN": 0.15, "RPBE": 0.11, "PBEsol": 0.1}, "initial-state_part_in_r²SCAN_eV": 0.22, "final-state_part_in_r²SCAN_eV": -0.07}], "in_r²SCAN": {"bader_charge_without_and_with_the_hole_e": [0.62, 0.17], "correction_for_the_hole's_images_already_included_eV": 0.0}}, {"line": "Mo 3d5/2", "atom": "Mo4", "which_is": "surface Mo bonded to 2 O and 10 Mo, and to C of the species", "atoms_like_it_with_itself": 1, "bond_lengths_ang": {"O": [2.05, 2.05], "Mo": "2.64 to 3.23", "species C": [2.54]}, "height_over_the_clean_face's_outermost_heavy_atom_ang": -1.2, "binding_energy_eV": {"r²SCAN": 228.21, "RPBE": 228.17, "PBEsol": 228.16}, "shifts": [{"from": "the substrate's own line", "eV": {"r²SCAN": 0.31, "RPBE": 0.27, "PBEsol": 0.26}, "initial-state_part_in_r²SCAN_eV": 0.39, "final-state_part_in_r²SCAN_eV": -0.08}], "in_r²SCAN": {"bader_charge_without_and_with_the_hole_e": [0.69, 0.22], "correction_for_the_hole's_images_already_included_eV": 0.0}}], "agreement_of_the_functionals": {"shifts_whose_sign_they_agree_on": 4, "shifts_whose_sign_they_disagree_on": 0, "their_mean_span": "0.11 eV, or 3% of the shifts' mean size"}, "clean_face's_top_atoms'_binding_energies_in_r²SCAN_eV": ["O bonded to 3 Mo, 0.0 Å deep: 530.12", "Mo bonded to 2 O and 10 Mo, 1.1 Å deep: 228.29", "Mo bonded to O and 10 Mo, 1.2 Å deep: 228.05", "Mo bonded to 14 Mo, 3.4 Å deep: 228.01"], "structure": {"about": "In Å, with z along the outward normal. The atoms with lines are numbered, and the rest of the species and the slab's nearest atoms follow.", "cell_ang": [[10.891, 0.0, 0.0], [-3.63, 10.268, 0.0], [0.0, 0.0, 20.0]], "atoms": ["C1 0.00 0.00 0.00", "O2 -0.40 0.26 1.05", "Mo3 1.00 -0.52 -1.67", "Mo4 -1.65 -0.66 -1.81", "O -2.12 -2.29 -0.66", "O -3.03 0.31 -0.66", "O 2.60 0.33 -0.60", "Mo -2.51 -1.88 -3.99", "Mo 0.11 2.05 -1.85", "Mo -2.50 1.94 -1.78", "Mo -0.67 -3.20 -1.76", "Mo -0.69 0.68 -4.02", "Mo 1.93 -3.11 -1.82", "Mo -4.44 -0.53 -1.84", "Mo 2.04 0.69 -3.99", "Mo 0.21 -1.88 -4.02", "Mo 3.87 -0.63 -1.78", "Mo -3.53 -3.10 -1.84", "O 3.34 -2.27 -0.65", "Mo -3.43 0.69 -3.99", "Mo 2.96 1.93 -1.79", "Mo 2.92 -1.87 -3.97", "O 1.54 2.87 -0.66"]}, "run_times": ["the ground state of a slab in VASP, in PBEsol and then RPBE and then r²SCAN (74 atoms): 3,336 s on 16 vCPUs (Intel Xeon).", "a core hole of a slab in VASP, in PBEsol and then RPBE and then r²SCAN, 4 runs (74 atoms): 3,048 to 3,644 s each on 16 vCPUs (AMD EPYC, Intel Xeon)."]}